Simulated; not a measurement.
{"formula": "Cu3AsS4", "space_group": "Pmn2_1", "property": "Seebeck coefficient against doping and temperature", "of": {"carriers": "holes"}, "method": {"name": "Boltzmann equation at a constant relaxation time, on HSE06's bands with spin–orbit coupling, as our own script fitted them to its levels and r²SCAN's", "program": "The DFT code and BoltzTraP2 26.3.1", "known_error": "In our tests on 16 doped crystals with gaps under 1 eV in r²SCAN, it missed 66 measured coefficients by 20 μV/K in the median, and nine in ten by under 70."}, "notes": ["BoltzTraP2 interpolated the bands from 170 k-points that symmetry leaves distinct, and misses further points near the edges by about 2 meV.", "Each mass is that of one parabolic band with as many holes and the same conductivity or Seebeck coefficient. Those are of the holes alone, and count the undoped crystal's own among them.", "The values without an axis are for grains of all orientations side by side.", "While one sign of carrier conducts, the coefficient depends on how the relaxation time changes with energy, and not on its length. The second set of values has scattering in proportion to the density of states, which in doped crystals missed measurements by more, nearly always falling short, and sometimes had the wrong sign.", "Doping only moves the Fermi level in the static crystal's bands, which is crude at 10²¹ per cm³. Phonon drag and polarons are left out, and whether the crystal can be so doped or so heated isn't calculated.", "The remaining notes are on the crystal's structure and ground state.", "r²SCAN puts Cu's and Ag's filled d levels too high, so such a compound's gap is typically 0.6 to 1.1 eV too narrow, and can close."], "caution": "Some of these results are doubtful; see the notes after them.", "values": {"net_doping_per_cm3": [1e+18, 1e+19, 1e+20, 1e+21], "seebeck_coefficient_microvolt_per_K": {"300 K": [493, 302, 149, 58], "600 K": [628, 431, 247, 103], "900 K": [495, 498, 308, 139]}, "seebeck_coefficient_with_scattering_by_density_of_states_microvolt_per_K": {"300 K": [402, 213, 78, 26], "600 K": [528, 333, 159, 54], "900 K": [277, 401, 220, 78]}, "seebeck_coefficient_by_axis_microvolt_per_K": {"a": {"300 K": [462, 271, 127, 58], "600 K": [602, 406, 228, 99], "900 K": [414, 479, 293, 131]}, "b": {"300 K": [534, 340, 163, 48], "600 K": [637, 440, 248, 94], "900 K": [572, 496, 303, 132]}, "c": {"300 K": [528, 334, 168, 65], "600 K": [657, 460, 271, 115], "900 K": [531, 522, 330, 152]}}, "conductivity_over_relaxation_time_1e18_per_ohm_m_s": {"300 K": [0.034, 0.33, 2.9, 26], "600 K": [0.028, 0.28, 2.7, 25], "900 K": [0.034, 0.26, 2.6, 24]}, "conductivity_over_relaxation_time_by_axis_1e18_per_ohm_m_s": {"a": {"300 K": [0.055, 0.52, 3.7, 28], "600 K": [0.036, 0.36, 3.3, 27], "900 K": [0.041, 0.3, 2.9, 25]}, "b": {"300 K": [0.024, 0.24, 2.6, 23], "600 K": [0.025, 0.25, 2.5, 22], "900 K": [0.028, 0.23, 2.3, 20]}, "c": {"300 K": [0.022, 0.22, 2.3, 27], "600 K": [0.024, 0.24, 2.5, 27], "900 K": [0.032, 0.25, 2.5, 26]}}, "undoped_seebeck_coefficient_microvolt_per_K": {"600 K": -245, "900 K": -79}, "undoped_seebeck_coefficient_with_scattering_by_density_of_states_microvolt_per_K": {"600 K": -559, "900 K": -270}, "undoped_seebeck_coefficient_by_axis_microvolt_per_K": {"a": {"600 K": -323, "900 K": -222}, "b": {"600 K": -61, "900 K": 154}, "c": {"600 K": -274, "900 K": -29}}, "undoped_conductivity_over_relaxation_time_1e18_per_ohm_m_s": {"600 K": 0.00051, "900 K": 0.022}, "undoped_conductivity_over_relaxation_time_by_axis_1e18_per_ohm_m_s": {"a": {"600 K": 0.0007, "900 K": 0.032}, "b": {"600 K": 0.00037, "900 K": 0.015}, "c": {"600 K": 0.00045, "900 K": 0.021}}, "undoped_carriers_of_each_sign_per_cm3": {"600 K": 6600000000000000.0, "900 K": 3.8e+17}, "fermi_level_below_the_valence_band_top_eV": {"300 K": [-0.08, -0.02, 0.06, 0.24], "600 K": [-0.23, -0.11, 0.02, 0.22], "900 K": [-0.4, -0.23, -0.05, 0.2]}, "conductivity_mass_in_electron_masses": {"300 K": [0.83, 0.86, 0.98, 1.1], "600 K": [0.99, 0.99, 1.0, 1.1], "900 K": [1.1, 1.1, 1.1, 1.2]}, "seebeck_mass_in_electron_masses": {"300 K": [1.0, 1.0, 1.3, 1.9], "600 K": [1.4, 1.4, 1.5, 1.9], "900 K": [1.6, 1.6, 1.7, 1.8]}, "highest_power_factor_over_relaxation_time_1e10_W_per_m_K2_s": {"300 K": 8.7, "600 K": 27, "900 K": 46}, "doping_at_that_power_factor_per_cm3": {"300 K": 8e+20, "600 K": 8e+20, "900 K": 1e+21}, "seebeck_coefficient_at_that_power_factor_microvolt_per_K": {"300 K": 65, "600 K": 116, "900 K": 141}, "with_a_coefficient_of_at_least_100_microvolt_per_K": {"highest_power_factor_over_relaxation_time_1e10_W_per_m_K2_s": {"300 K": 7.7}, "doping_at_that_power_factor_per_cm3": {"300 K": 3e+20}, "seebeck_coefficient_at_that_power_factor_microvolt_per_K": {"300 K": 100}}, "gap_of_these_bands_eV": 0.94}, "structure": {"cell": {"a": 7.373, "b": 6.407, "c": 6.127}, "sites": [["Cu", "2a", 0, 0.1595, 0], ["Cu", "4b", 0.2494, 0.3285, 0.5047], ["As", "2a", 0, 0.83, 0.498], ["S", "2a", 0, 0.1575, 0.3719], ["S", "2a", 0, 0.8268, 0.8646], ["S", "4b", 0.2489, 0.6626, 0.3747]], "relaxed_in": "r²SCAN", "starting_structure": "a measured one from the Crystallography Open Database"}, "ground_state": {"method": "r²SCAN", "program": "dft", "energy_above_hull_meV_per_atom": 24, "magnetic_order": "none"}, "notes_on_the_results": {"notes": ["The bands are r²SCAN's, corrected by a fit to HSE06's own levels at 50 k-points. Near the edges the fit misses a point that is left out of it by about 9 meV, on average.", "The bands have a gap of 0.94 eV, against a gap of 0.16 eV in r²SCAN with spin–orbit coupling.", "Within 0.3 eV of their top, the valence bands have maxima at Γ (one valley), at Γ (one valley, with one spin, 0.15 eV lower) and at the zone-boundary point k = (0, 0.5, 0) (one valley, with one spin, 0.22 eV lower). Here k is in the reciprocal axes of the conventional cell. Near the valence band's top the fit misses one of HSE06's own levels by 28 meV, so a valley there may be only the fit's, and the holes' masses and coefficients may be well off. Near the conduction band's bottom the fit misses one of HSE06's own levels by 27 meV. Valleys with a barrier of under 15 meV between them count as one. Where the coupling parts the spins, a valley that is named for a point may lie beside it.", "The undoped crystal's own electrons and holes change the coefficient by 10 μV/K or more up to 10¹⁸ per cm³ at 900 K, and the second set's often at heavier doping and lower temperature too. Those values hang on the gap, and on giving electrons and holes the same relaxation time.", "The undoped values hang on the gap, and the coefficient above all on the assumption that electrons and holes have the same relaxation time. At 600 K they hold only for a perfect crystal, since a real one's defects can outnumber so few carriers. At 300 K the gap is too wide for the sums to give them.", "The highest power factor is sought among the dopings of 10¹⁷ to 10²¹ per cm³ that give the coefficient the carriers' own sign, and leave the Fermi level within 0.5 eV of the gap. At 300 K its coefficient is under 100 μV/K in size, so the carriers' own conduction of heat would leave a poor thermoelectric."]}, "run_times": {"this_property": ["r²SCAN+SOC single point with band energies, 9 runs (16 atoms, 72 k-points): from 30 s (bands at 5 k-points) to 65 s (bands at 45 k-points) on 16 vCPUs (AMD EPYC), summing to 6.8 min.", "Gaussian-process model of a hybrid's correction to the bands, 4 runs: 1 to 3 s each on 4 vCPUs (Intel Xeon), summing to 8 s.", "HSE06+SOC single point with band energies, 7 runs (16 atoms, 3×3×3 k-mesh, bands at 6 k-points, light settings): 1.8 to 5.0 min each on 32 vCPUs, summing to 20 min.", "BoltzTraP2, band interpolation and Boltzmann transport (16 atoms, 16 bands, 170 irreducible k-points): 13 s on 4 vCPUs (Intel Xeon).", "BoltzTraP2, band interpolation and search for valleys (16 atoms, 16 bands, 170 irreducible k-points): 9 s on 4 vCPUs (Intel Xeon).", "Together these used 12 vCPU-hours."]}}